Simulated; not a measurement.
{"material": "Pbcn V₂C(010) on I4/mmm WSi₂(110)", "family": "joints between two conductors", "design": {"substrate": "WSi2", "film": "V2C", "fit": 1}, "method": "One abrupt interface between two stoichiometric slabs in vacuum, at 0 K, with the film strained to the substrate. Indices are on the axes of each space group's standard setting. Each crystal was relaxed beforehand in r²SCAN+rVV10 in VASP. The learned potential PET-MAD ranked its faces and endings, and with D3 chose the arrangement, and but for magnetic metals and some other magnets set the film's thinning and inner displacements and each slab's far face, which DFT holds as they are. r²SCAN+rVV10 in our DFT code (PAW, 480 eV, dipole correction) relaxed up to 6 Å on each side of the interface, and the same atoms of each slab alone, for up to three pairs of endings. The values are those of the pair with the highest work of separation less the cost of its two cuts, which is the potential's less what the bare slabs gain in DFT.", "check_against_measurements": {"summary": "The works were compared with published values for 30 pairs. The 6 pairs of solid elements, whose values rest on estimated surface energies, were 0.27 J/m² off (root mean square), but the 24 of a metal on a carbide, nitride or boride, mostly measured as liquid drops and then raised by 28% (the median by which the solid metals' calculated surface energies exceed their liquids' measured surface tensions), were 1.3 J/m² too high on average, and their differences hardly beat predicting none (1.15 against 1.26 J/m²). The work functions of 41 faces, nearly all of elements, were 0.31 eV off, and 0.11 eV too low on average. Works between other compounds, and the distance, are unchecked. About a fifth of the library was added after this comparison: most of its magnets, ordered alloys and semimetals, every crystal of over 24 atoms, and those with Pr, Nd or a noble gas.", "properties": {"work of separation": {"bar": "missed, with an error in a change of 1.18 J/m², against a bar of 0.45 and 1.44 for predicting no change", "least_change_taken_as_resolved": "1.45 J/m²"}, "contact potential": {"bar": "missed, with an error in a change of 0.41 eV, against a bar of 0.30 and 0.82 for predicting no change", "least_change_taken_as_resolved": "0.45 eV"}}}, "warnings": ["Nothing tests how far the two crystals would react in time, or whether this interface could be grown. Other faces, endings or oxygen contents can give very different values."], "substrate": {"formula": "WSi2", "space_group": "I4/mmm", "lattice_lengths_A": [3.204, 3.204, 7.795], "face": "(110)", "cells_in_the_ending": 1, "outer_planes_before_relaxing": "WSi₂, WSi₂ at 2.3 Å", "on_the_relaxed_bare_face": "each element's outermost atom lies at a depth of 0.0 Å for Si and 0.2 Å for W", "bare_work_function_eV": 4.28}, "film": {"formula": "V2C", "space_group": "Pbcn", "lattice_lengths_A": [4.504, 5.737, 4.997], "face": "(010)", "cells_in_the_ending": 1, "outer_planes_before_relaxing": "V₂C, V₂C at 1.4 Å, V₂C at 2.9 Å", "on_the_relaxed_bare_face": "each element's outermost atom lies at a depth of 0.0 Å for C and 0.1 Å for V", "note": "The lattice lengths are the unstrained crystal's, and the bare levels the strained film's.", "bare_work_function_eV": 3.54}, "fit": "3 cells of V₂C(010) on 4 of WSi₂(110), with [100] along [1-10], in 70.6 Å² and 162 atoms; the film is strained by +4.0% and +0.6% in the plane and −1.7% along its normal", "values": {"work_of_separation_J_per_m2": 4.19, "shortest_distance_across_A": 1.95, "contact_potential_eV": -0.74}, "standard_errors": {"work_of_separation_J_per_m2": 0.05, "contact_potential_eV": 0.11, "shortest_distance_across_A": 0.01}, "definitions": {"work_of_separation_J_per_m2": "The energy to part the interface into two relaxed slabs, with the film still strained.", "shortest_distance_across_A": "The shortest distance between an atom of the substrate and one of the film.", "contact_potential_eV": "The film's work function less the substrate's, on the bare faces that join.", "standard_errors": "Rough allowances for tied endings, a field in a slab, charge in r²SCAN's bands or a semimetal's gap on the k-mesh. They aren't statistical, and leave out the method's own error."}, "search": ["the learned potential PET-MAD, with D3's dispersion, relaxed 32 placings of 2 pairs of endings, and has a work of separation of 4.52 J/m² for this one", "WSi₂ ends, before relaxing and in one cell of its face, in WSi₂, WSi₂ at 2.3 Å", "V₂C ends, before relaxing and in one cell of its face, in V₂C, V₂C at 1.4 Å, V₂C at 2.9 Å"], "other_endings": ["in the same DFT with V₂C ending in V₂C, V₂C at 1.5 Å, V₂C at 2.9 Å, which ranks 0.02 J/m² behind: contact potential −0.53 eV and work of separation 4.08 J/m², with a bare work function of 3.75 eV for V₂C and C–Si nearest across (its joined cell's furthest atom, of Si, moved 0.29 Å)", "another pair of endings ties with the first, in this ranking or in the potential's alone, so its values could have come first"], "bonding": "shortest distance across 1.95 Å (C–Si, the film's atom first); contacts within 1.17 times their covalent radii and 0.7 Å of both atoms' shortest: C–Si 2.8 per nm² at 1.95–1.96 Å, C–W 1.4 per nm² at 2.07 Å, V–Si 11.3 per nm² at 2.44–2.58 Å, V–W 5.7 per nm² at 2.55–2.63 Å", "structure": {"cell_A": [[2.277, 3.917, 0.0], [-13.478, 7.834, 0.0], [0.0, 0.0, 40.32]], "symbols": "W Si Si W Si Si W Si Si W Si Si W Si Si W Si Si W Si Si W Si Si W Si Si W Si Si W Si Si W Si Si W Si Si W Si Si W Si Si W Si Si W Si Si W Si Si W Si Si W Si Si W Si Si W Si Si W Si Si W Si Si C V V V V C C V V V V C C V V V V C C V V V V C C V V V V C C V V V V C C V V V V C C V V V V C C V V V V C C V V V V C C V V V V C C V V V V C C V V V V C C V V V V C C V V V V C", "substrate_atoms": 72, "positions_from_the_learned_potential_A": [[-5.6, 5.88, 7.33], [-7.87, 7.2, 7.17], [-3.33, 4.56, 7.17], [-2.23, 3.92, 9.53], [-4.48, 5.22, 9.45], [-6.72, 6.53, 9.45], [-5.6, 5.88, 11.73], [-7.86, 7.19, 11.73], [-3.35, 4.57, 11.73], [-2.23, 3.92, 13.98], [-4.48, 5.23, 13.97], [-6.72, 6.52, 13.97], [-5.6, 5.87, 16.2], [-7.85, 7.16, 16.24], [-3.35, 4.59, 16.24], [-4.46, 7.83, 18.42], [-4.5, 5.18, 18.46], [-6.69, 6.57, 18.46], [-10.11, 5.88, 7.33], [-12.38, 7.2, 7.17], [-7.84, 4.56, 7.17], [-6.74, 3.92, 9.53], [-8.99, 5.22, 9.45], [-11.23, 6.53, 9.45], [-7.83, 9.79, 11.73], [-10.09, 11.1, 11.73], [-5.58, 8.48, 11.73], [-4.46, 7.83, 13.98], [-6.72, 9.14, 13.98], [-8.95, 10.43, 13.98], [-7.83, 9.76, 16.22], [-10.07, 11.08, 16.22], [-5.59, 8.48, 16.23], [-8.99, 7.78, 18.42], [-6.75, 9.1, 18.5], [-8.97, 10.38, 18.74], [-12.34, 9.79, 7.33], [-1.13, 3.28, 7.17], [-10.07, 8.48, 7.17], [-8.97, 7.84, 9.53], [-11.22, 9.14, 9.45], [0.02, 2.61, 9.45], [1.14, 1.96, 11.73], [-1.12, 3.27, 11.73], [-10.09, 8.48, 11.73], [-8.97, 7.83, 13.98], [-11.22, 9.14, 13.97], [0.02, 2.61, 13.97], [-12.34, 9.79, 16.19], [-1.1, 3.29, 16.23], [-10.1, 8.46, 16.24], [-13.47, 7.83, 18.37], [-11.18, 9.2, 18.43], [-0.02, 2.55, 18.42], [-3.37, 1.96, 7.33], [-5.64, 3.28, 7.17], [-1.1, 0.64, 7.17], [-13.48, 7.84, 9.53], [-2.25, 1.31, 9.45], [-4.49, 2.61, 9.45], [-1.09, 5.88, 11.73], [-3.35, 7.19, 11.73], [1.16, 4.57, 11.73], [-11.2, 11.75, 13.98], [-2.25, 1.31, 13.98], [-4.48, 2.61, 13.98], [-3.37, 1.99, 16.22], [-5.61, 3.27, 16.22], [-1.13, 0.67, 16.22], [-2.2, 3.97, 18.42], [-2.22, 1.37, 18.74], [-4.45, 2.65, 18.5], [-4.48, 2.61, 33.15], [-0.77, 1.77, 33.01], [-1.44, 4.75, 33.01], [-3.64, 5.93, 31.85], [-3.05, 3.19, 31.85], [0.04, 5.21, 31.79], [-3.35, 4.56, 30.36], [-1.31, 4.73, 30.34], [-0.89, 1.79, 30.33], [-3.13, 3.11, 29.01], [-3.56, 6.02, 29.01], [-1.1, 3.26, 28.97], [-2.21, 6.52, 27.57], [-0.86, 1.83, 27.54], [-1.34, 4.69, 27.53], [-3.58, 5.99, 26.2], [-3.11, 3.14, 26.2], [0.04, 5.22, 26.17], [-3.35, 4.57, 24.77], [-1.32, 4.71, 24.73], [-0.88, 1.82, 24.74], [-3.14, 3.09, 23.42], [-3.56, 6.03, 23.39], [-1.1, 3.26, 23.36], [-4.48, 2.62, 21.95], [-0.78, 1.85, 21.94], [-1.41, 4.64, 21.9], [-3.52, 6.07, 20.56], [-3.05, 3.08, 20.65], [-2.22, 1.32, 20.71], [-13.47, 7.83, 33.15], [-9.75, 6.99, 33.01], [-10.42, 9.97, 33.01], [0.85, 3.32, 31.85], [-12.04, 8.41, 31.85], [-8.95, 10.44, 31.79], [-12.33, 9.79, 30.36], [-10.3, 9.95, 30.34], [-9.87, 7.01, 30.33], [-12.11, 8.34, 29.01], [0.93, 3.41, 29.01], [-10.09, 8.48, 28.97], [-11.19, 11.75, 27.57], [-9.84, 7.05, 27.54], [-10.33, 9.91, 27.53], [0.91, 3.38, 26.2], [-12.09, 8.36, 26.2], [-8.95, 10.44, 26.17], [-12.33, 9.79, 24.78], [-10.3, 9.93, 24.73], [-9.86, 7.03, 24.73], [-12.12, 8.31, 23.42], [0.94, 3.43, 23.42], [-10.09, 8.47, 23.36], [-11.19, 11.74, 21.94], [-9.78, 7.09, 21.9], [-10.41, 9.88, 21.94], [0.9, 3.5, 20.57], [-12.08, 8.23, 20.57], [-8.96, 10.41, 20.71], [-8.98, 5.22, 33.15], [-5.26, 4.38, 33.01], [-5.93, 7.36, 33.01], [-8.13, 8.55, 31.85], [-7.54, 5.8, 31.85], [-4.45, 7.83, 31.79], [-7.84, 7.18, 30.36], [-5.8, 7.34, 30.34], [-5.38, 4.4, 30.33], [-7.62, 5.73, 29.01], [-8.06, 8.63, 29.01], [-5.59, 5.87, 28.97], [-6.7, 9.13, 27.57], [-5.35, 4.44, 27.54], [-5.83, 7.3, 27.53], [-8.08, 8.6, 26.2], [-7.6, 5.75, 26.2], [-4.45, 7.83, 26.17], [-7.83, 7.17, 24.77], [-5.8, 7.32, 24.71], [-5.38, 4.43, 24.71], [-7.62, 5.71, 23.39], [-8.04, 8.65, 23.42], [-5.59, 5.87, 23.32], [-6.7, 9.12, 21.96], [-5.32, 4.49, 21.85], [-5.87, 7.25, 21.85], [-8.13, 8.65, 20.66], [-7.67, 5.67, 20.56], [-4.46, 7.83, 20.55]], "relaxed_positions_A": [[-5.6, 5.88, 7.33], [-7.87, 7.2, 7.17], [-3.33, 4.56, 7.17], [-2.23, 3.92, 9.53], [-4.48, 5.22, 9.45], [-6.72, 6.53, 9.45], [-5.6, 5.88, 11.73], [-7.86, 7.19, 11.73], [-3.35, 4.57, 11.73], [-2.23, 3.92, 13.99], [-4.48, 5.23, 13.99], [-6.72, 6.52, 13.99], [-5.6, 5.87, 16.27], [-7.85, 7.17, 16.27], [-3.35, 4.58, 16.27], [-4.46, 7.83, 18.59], [-4.47, 5.16, 18.51], [-6.73, 6.59, 18.51], [-10.11, 5.88, 7.33], [-12.38, 7.2, 7.17], [-7.84, 4.56, 7.17], [-6.74, 3.92, 9.53], [-8.99, 5.22, 9.45], [-11.23, 6.53, 9.45], [-7.83, 9.79, 11.73], [-10.09, 11.1, 11.73], [-5.58, 8.48, 11.73], [-4.46, 7.83, 14.0], [-6.71, 9.14, 14.01], [-8.95, 10.44, 13.99], [-7.83, 9.77, 16.25], [-10.05, 11.09, 16.25], [-5.59, 8.49, 16.28], [-8.99, 7.8, 18.46], [-6.77, 9.13, 18.56], [-8.99, 10.41, 18.79], [-12.34, 9.79, 7.33], [-1.13, 3.28, 7.17], [-10.07, 8.48, 7.17], [-8.97, 7.84, 9.53], [-11.22, 9.14, 9.45], [0.02, 2.61, 9.45], [1.14, 1.96, 11.73], [-1.12, 3.27, 11.73], [-10.09, 8.48, 11.73], [-8.97, 7.83, 13.99], [-11.21, 9.14, 13.99], [0.01, 2.61, 13.99], [-12.34, 9.79, 16.24], [-1.11, 3.28, 16.27], [-10.09, 8.47, 16.27], [-13.48, 7.83, 18.39], [-11.18, 9.22, 18.49], [-0.02, 2.54, 18.48], [-3.37, 1.96, 7.33], [-5.64, 3.28, 7.17], [-1.1, 0.64, 7.17], [-13.48, 7.84, 9.53], [-2.25, 1.31, 9.45], [-4.49, 2.61, 9.45], [-1.09, 5.88, 11.73], [-3.35, 7.19, 11.73], [1.16, 4.57, 11.73], [-11.2, 11.75, 13.99], [-2.25, 1.31, 13.99], [-4.49, 2.61, 14.01], [-3.37, 1.98, 16.24], [-5.61, 3.26, 16.28], [-1.15, 0.66, 16.24], [-2.21, 3.95, 18.46], [-2.21, 1.34, 18.79], [-4.43, 2.62, 18.56], [-4.48, 2.61, 33.18], [-0.77, 1.76, 33.04], [-1.44, 4.75, 33.04], [-3.64, 5.93, 31.88], [-3.05, 3.19, 31.88], [0.04, 5.21, 31.82], [-3.35, 4.56, 30.39], [-1.31, 4.73, 30.36], [-0.89, 1.79, 30.36], [-3.13, 3.11, 29.04], [-3.57, 6.02, 29.04], [-1.1, 3.26, 29.0], [-2.21, 6.52, 27.6], [-0.86, 1.83, 27.57], [-1.34, 4.69, 27.56], [-3.59, 5.99, 26.23], [-3.11, 3.14, 26.23], [0.04, 5.22, 26.2], [-3.36, 4.57, 24.79], [-1.33, 4.72, 24.77], [-0.88, 1.8, 24.78], [-3.14, 3.09, 23.46], [-3.57, 6.03, 23.42], [-1.1, 3.27, 23.4], [-4.49, 2.6, 21.98], [-0.76, 1.83, 22.0], [-1.41, 4.63, 21.91], [-3.52, 6.02, 20.59], [-3.06, 3.07, 20.69], [-2.2, 1.31, 20.74], [-13.47, 7.83, 33.18], [-9.75, 6.99, 33.04], [-10.43, 9.97, 33.04], [0.85, 3.32, 31.88], [-12.04, 8.41, 31.88], [-8.95, 10.44, 31.82], [-12.33, 9.79, 30.39], [-10.3, 9.95, 30.36], [-9.87, 7.01, 30.36], [-12.11, 8.34, 29.04], [0.93, 3.41, 29.04], [-10.09, 8.48, 29.0], [-11.19, 11.74, 27.6], [-9.85, 7.05, 27.57], [-10.33, 9.91, 27.56], [0.91, 3.38, 26.23], [-12.09, 8.36, 26.23], [-8.95, 10.44, 26.2], [-12.33, 9.79, 24.8], [-10.3, 9.93, 24.77], [-9.85, 7.02, 24.77], [-12.11, 8.3, 23.47], [0.92, 3.44, 23.47], [-10.08, 8.47, 23.4], [-11.19, 11.74, 22.02], [-9.78, 7.11, 21.91], [-10.43, 9.9, 22.0], [0.95, 3.49, 20.61], [-12.13, 8.25, 20.61], [-8.99, 10.42, 20.74], [-8.98, 5.22, 33.18], [-5.26, 4.38, 33.04], [-5.93, 7.36, 33.04], [-8.13, 8.54, 31.88], [-7.55, 5.8, 31.88], [-4.45, 7.82, 31.82], [-7.84, 7.17, 30.39], [-5.81, 7.34, 30.36], [-5.38, 4.4, 30.36], [-7.62, 5.72, 29.04], [-8.06, 8.63, 29.04], [-5.59, 5.87, 29.0], [-6.7, 9.13, 27.6], [-5.35, 4.44, 27.57], [-5.83, 7.3, 27.56], [-8.08, 8.6, 26.23], [-7.6, 5.75, 26.23], [-4.45, 7.83, 26.2], [-7.83, 7.17, 24.79], [-5.8, 7.32, 24.74], [-5.39, 4.41, 24.74], [-7.62, 5.71, 23.42], [-8.05, 8.65, 23.46], [-5.59, 5.87, 23.35], [-6.7, 9.14, 21.98], [-5.29, 4.47, 21.88], [-5.89, 7.27, 21.88], [-8.13, 8.67, 20.69], [-7.67, 5.72, 20.59], [-4.46, 7.83, 20.66]], "largest_force_eV_per_A": 0.03}, "run_times": ["structure search with the learned potential PET-MAD and D3 (162 atoms): 324 s on 16 vCPUs (AMD EPYC).", "r²SCAN+rVV10 relaxation of a slab in our DFT code, 5 runs (72 to 162 atoms): 116 to 562 s each on 16 vCPUs (AMD EPYC, Intel Xeon).", "r²SCAN+rVV10 single point of a slab in our DFT code, 5 runs (72 to 162 atoms): 40 to 328 s each on 16 vCPUs (AMD EPYC, Intel Xeon)."]}